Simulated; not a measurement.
{"formula": "Mo2CoPt8", "space_group": "C2/m", "property": "relaxed structure and formation energy", "method": {"name": "r²SCAN", "program": "our DFT code", "known_error": "On magnetic metals in our tests, it missed measured formation enthalpies by 0.08 eV per atom and volumes by 2% on average. Its competing phases and elements may have used any of our builds. Put on one zero, their energies agreed within 0.13 meV per atom in nine of ten, but about one magnetic run in fifty ended in another state."}, "notes": ["A learned potential took the relaxation's first steps, and DFT finished it. No distortion of lower symmetry was looked for, except any that an order of spins or orbitals brings, so the crystal may be unstable against one.", "The values with spin–orbit coupling rest on a further run, with no atom moved and the spins started along c. All the others leave it out. In our tests on six compounds, our DFT code and VASP differed by 0.01 eV per atom on average in the coupling's effect on the formation energy.", "The hull is built from a list of measured and predicted phases of these elements, in the same method. Most of those were relaxed by a learned potential and then loosely by DFT, which in a few left the potential's cell as it was.", "In our tests the cohesive energies of 22 transition metals missed by 0.4 eV per atom on average, and a compound carries its elements' errors in proportion.", "The states at the Fermi level are averaged over about 0.1 eV.", "A label such as Pt1 counts that element's sites, in the structure's order.", "The formation energy is relative to bcc Mo, ferromagnetic fcc Co (lower in r²SCAN than its usual form) and fcc Pt.", "Our list of phases has no other structure of this formula, so none was compared.", "r²SCAN puts the magnetic metals Cr, Fe and Co too low in energy beside many of their compounds, so one that has been made can seem unstable, most of all where that element is among its competing phases. In our tests, the formation energies of CoSb, Co₂P, Zr₂Co, HfCo₂, FeGe, FeSi and Cr₃Si lay about 0.1 to 0.2 eV per atom above measured ones, but those of Pt's alloys with Cr or Fe (CrPt₃, FePt, FePt₃ and Fe₃Pt) lay about as far below.", "r²SCAN can give a metal moments that are too large, or that the real one lacks, and can choose the wrong order."], "caution": "Some of these results are doubtful; see the notes after them.", "structure": {"cell": {"a": 14.173, "b": 3.87, "c": 6.216, "beta": 104.83}, "sites": [["Mo", "4i", 0.2719, 0, 0.3662], ["Co", "2a", 0, 0, 0], ["Pt", "4i", 0.0939, 0, 0.4537], ["Pt", "4i", 0.1818, 0, 0.9174], ["Pt", "4i", 0.3616, 0, 0.8089], ["Pt", "4i", 0.4519, 0, 0.2664]], "relaxed_in": "r²SCAN", "before_relaxation": {"source": "a calculated one from the Alexandria database", "space_group": "C2/m", "cell": {"a": 14.221, "b": 3.92, "c": 6.233, "beta": 105.11}, "sites": [["Mo", "4i", 0.2735, 0, 0.3647], ["Co", "2a", 0, 0, 0], ["Pt", "4i", 0.094, 0, 0.4499], ["Pt", "4i", 0.1808, 0, 0.9153], ["Pt", "4i", 0.3613, 0, 0.8106], ["Pt", "4i", 0.453, 0, 0.2669]]}}, "values": {"formation_energy_eV_per_atom": -0.218, "energy_above_hull_meV_per_atom": 56, "cohesive_energy_eV_per_atom": 5.8, "band_gap_eV": 0.0, "states_at_fermi_level_per_eV_per_atom": 0.84, "unenhanced_sommerfeld_coefficient_mJ_per_K2_per_mol_of_atoms": 1.99, "density_g_per_cm3": 18.25, "volume_Å3_per_atom": 14.98, "magnetic_order": "ferromagnetic", "kind_of_order_is_decided_in_this_method": false, "net_moment_μB_per_formula_unit": 2.23, "formation_energy_with_spin_orbit_eV_per_atom": -0.205, "band_gap_with_spin_orbit_eV": 0.0, "states_at_fermi_level_with_spin_orbit_per_eV_per_atom": 0.79, "dimensions_of_bonding": 3, "is_polar": false, "nearest_neighbours_Å": {"Mo–Pt": 2.71, "Pt–Pt": 2.71, "Co–Pt": 2.74}, "neighbours": {"Mo": "10 Pt at 2.71 to 2.81 Å and 2 Mo at 2.73 Å [cuboctahedron]", "Co": "12 Pt (4 at 2.74, 2 at 2.75 and 6 at 2.79 Å) [cuboctahedron]", "Pt1": "8 Pt at 2.71 to 2.86 Å, 3 Mo (1 at 2.71 and 2 at 2.74 Å) and 1 Co at 2.79 Å [cuboctahedron]", "Pt2": "8 Pt at 2.74 to 2.83 Å, 1 Co at 2.75 Å and 3 Mo (1 at 2.75 and 2 at 2.81 Å) [cuboctahedron]", "Pt3": "7 Pt (2 at 2.71, 2 at 2.75 and 3 at 2.80 Å), 3 Mo (1 at 2.72 and 2 at 2.73 Å) and 2 Co at 2.79 Å [cuboctahedron]", "Pt4": "2 Co at 2.74 Å, 9 Pt at 2.74 to 2.87 Å and 1 Mo at 2.78 Å [cuboctahedron]"}, "shortest_distances_of_other_pairs_Å": {"Co–Co": 3.87, "Mo–Co": 3.94}, "lowest_mixture_of_other_formulas": [{"formula": "MoPt4", "space_group": "I4/m", "share_of_atoms": 0.455, "formation_energy_eV_per_atom": -0.279, "structure_is_by_analogy": true}, {"formula": "CoPt2", "space_group": "I4/mmm", "share_of_atoms": 0.273, "formation_energy_eV_per_atom": -0.152, "structure_is_from": "Alexandria"}, {"formula": "MoPt2", "space_group": "Immm", "share_of_atoms": 0.273, "formation_energy_eV_per_atom": -0.387, "structure_is_from": "the Materials Project"}], "energy_above_that_mixture_meV_per_atom": 56}, "notes_on_the_results": {"notes": ["The magnetic order is undecided, since the lowest states are too close to rank with confidence."]}, "run_times": {"relaxation_and_ground_state": ["The learned potential PET-OMat, first guess at the structure, which DFT may not use (11 atoms): 10 s on 4 vCPUs (AMD EPYC).", "Our DFT code, r²SCAN single point, 2 runs (11 atoms): 22 s (200 k-points, light settings) and 42 s (72 k-points, spin-polarised) on 4 vCPUs (Intel Xeon).", "Our DFT code, r²SCAN single point, 15 runs (spin-polarised): from 18 s (11 atoms, 240 k-points, light settings) to 2.5 min (44 atoms, 72 k-points, light settings) on 16 vCPUs (Intel Xeon), summing to 13 min.", "Our DFT code, r²SCAN relaxation, 2 runs (11 atoms, spin-polarised): 56 s (225 k-points, 6 steps) and 71 s (588 k-points, 4 steps) on 16 vCPUs (Intel Xeon).", "Our DFT code, r²SCAN single point with band energies (11 atoms, 588 k-points, bands at 372 k-points, spin-polarised): 1.8 min on 16 vCPUs (Intel Xeon).", "Our DFT code, r²SCAN single point with density of states (11 atoms, 135 k-points, 1,080-point k-mesh for the density of states, spin-polarised): 69 s on 16 vCPUs (Intel Xeon).", "Our DFT code, r²SCAN+SOC single point with density of states (11 atoms, 135 k-points, 1,080-point k-mesh for the density of states): 3.1 min on 16 vCPUs (Intel Xeon).", "Together these used 5.7 vCPU-hours."]}}